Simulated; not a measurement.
{"formula": "Ti6Pd5Pt", "space_group": "Cmmm", "property": "relaxed structure and formation energy", "method": {"name": "r²SCAN", "program": "dft", "known_error": "On alloys and other crystals with few anions or none in our tests, it missed measured formation enthalpies by 0.05 eV per atom and volumes by 1.5% on average. Its competing phases and elements may have used any of our builds. Put on one zero, their energies agreed within 0.13 meV per atom in nine of ten, but about one magnetic run in fifty ended in another state."}, "notes": ["A learned potential took the relaxation's first steps, and DFT finished it. No distortion of lower symmetry was looked for, except any that an order of spins or orbitals brings, so the crystal may be unstable against one.", "The values with spin–orbit coupling rest on a further run, with no atom moved and the spins started along c. All the others leave it out.", "The hull is built from a list of measured and predicted phases of these elements, in the same method. Most of those were relaxed by a learned potential and then loosely by DFT, which in a few left the potential's cell as it was.", "In our tests the cohesive energies of 22 transition metals missed by 0.4 eV per atom on average, and a compound carries its elements' errors in proportion.", "The states at the Fermi level are averaged over about 0.1 eV.", "A label such as Ti1 counts that element's sites, in the structure's order.", "The formation energy is relative to ω-Ti (lower in r²SCAN than its usual form), fcc Pd (ferromagnetic in r²SCAN, unlike the real metal; the moments lower that metal by about 10 meV per Pd atom) and fcc Pt.", "Our list of phases has no other structure of this formula, so none was compared.", "r²SCAN can give a metal moments that are too large, or that the real one lacks, and can choose the wrong order."], "structure": {"cell": {"a": 4.007, "b": 12.02, "c": 7.683}, "sites": [["Ti", "4k", 0, 0, 0.2518], ["Ti", "8n", 0, 0.3339, 0.2504], ["Pd", "2b", 0.5, 0, 0], ["Pd", "4i", 0, 0.1666, 0], ["Pd", "4j", 0, 0.1675, 0.5], ["Pt", "2c", 0.5, 0, 0.5]], "relaxed_in": "r²SCAN", "before_relaxation": {"source": "a calculated one from the Alexandria database", "space_group": "Cmmm", "cell": {"a": 4.017, "b": 12.038, "c": 7.727}, "sites": [["Ti", "4k", 0, 0, 0.2515], ["Ti", "8n", 0, 0.3341, 0.2506], ["Pd", "2b", 0.5, 0, 0], ["Pd", "4i", 0, 0.1667, 0], ["Pd", "4j", 0, 0.1677, 0.5], ["Pt", "2c", 0.5, 0, 0.5]]}}, "values": {"formation_energy_eV_per_atom": -0.625, "energy_above_hull_meV_per_atom": 26, "cohesive_energy_eV_per_atom": 5.15, "band_gap_eV": 0.0, "states_at_fermi_level_per_eV_per_atom": 0.78, "unenhanced_sommerfeld_coefficient_mJ_per_K2_per_mol_of_atoms": 1.85, "density_g_per_cm3": 9.1, "volume_Å3_per_atom": 15.42, "magnetic_order": "antiferromagnetic", "kind_of_order_is_decided_in_this_method": true, "net_moment_μB_per_formula_unit": 0.0, "formation_energy_with_spin_orbit_eV_per_atom": -0.623, "band_gap_with_spin_orbit_eV": 0.0, "states_at_fermi_level_with_spin_orbit_per_eV_per_atom": 0.78, "dimensions_of_bonding": 3, "is_polar": false, "nearest_neighbours_Å": {"Ti–Pd": 2.77, "Ti–Pt": 2.77}, "neighbours": {"Ti1": "2 Pt at 2.77 Å, 6 Pd (2 at 2.77, 2 at 2.78 and 2 at 2.79 Å) and 4 Ti at 2.83 Å [cuboctahedron]", "Ti2": "1 Pt at 2.77 Å, 7 Pd (4 at 2.77 and 3 at 2.78 Å) and 4 Ti (2 at 2.83 and 2 at 2.84 Å) [cuboctahedron]", "Pd1": "8 Ti (4 at 2.77 and 4 at 2.79 Å) and 4 Pd at 2.83 Å [cuboctahedron]", "Pd2": "8 Ti at 2.78 Å and 4 Pd at 2.83 Å [cuboctahedron]", "Pd3": "8 Ti at 2.77 Å, 2 Pd at 2.82 Å and 2 Pt at 2.84 Å [cuboctahedron]", "Pt": "8 Ti at 2.77 Å and 4 Pd at 2.84 Å [cuboctahedron]"}, "lowest_mixture_of_other_formulas": [{"formula": "Ti3Pd5", "space_group": "P4/mmm", "share_of_atoms": 0.667, "formation_energy_eV_per_atom": -0.63, "structure_is_from": "the Materials Project"}, {"formula": "Ti3Pt", "space_group": "Pm-3n", "share_of_atoms": 0.333, "formation_energy_eV_per_atom": -0.694, "structure_is_from": "the Materials Project"}], "energy_above_that_mixture_meV_per_atom": 26}, "run_times": {"relaxation_and_ground_state": ["The learned potential PET-MAD, first guess at the structure, which DFT may not use (12 atoms): 13 s on 4 vCPUs (AMD EPYC).", "r²SCAN single point, 10 runs (12 atoms): from 20 s (162 k-points, light settings) to 4.1 min (162 k-points, spin-polarised, light settings) on 4 vCPUs (Intel Xeon), summing to 11 min.", "r²SCAN single point, 30 runs (spin-polarised): from 7 s (12 atoms, 240 k-points, light settings) to 2.2 min (24 atoms, 150 k-points, light settings) on 16 vCPUs, summing to 19 min.", "r²SCAN relaxation, 3 runs (12 atoms, spin-polarised): from 23 s (240 k-points, 5 steps) to 59 s (480 k-points, 4 steps) on 16 vCPUs (Intel Xeon), summing to 2.1 min.", "r²SCAN single point (24 atoms, 81 k-points, spin-polarised, light settings): 59 s on 16 vCPUs (Intel Xeon).", "r²SCAN single point with band energies (12 atoms, 480 k-points, bands at 204 k-points, spin-polarised): 76 s on 16 vCPUs (Intel Xeon).", "r²SCAN single point with density of states (12 atoms, 96 k-points, 768-point k-mesh for the density of states, spin-polarised): 32 s on 16 vCPUs (Intel Xeon).", "r²SCAN+SOC single point with density of states (12 atoms, 96 k-points, 768-point k-mesh for the density of states): 2.1 min on 16 vCPUs (Intel Xeon).", "Together these used 7.7 vCPU-hours."]}}